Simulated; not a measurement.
{"formula": "C2H12Fe2N2O10P2", "space_group": "P2_1/c", "property": "effective masses", "method": {"name": "r²SCAN+U+rVV10 without spin–orbit coupling or phonons, as the bare bands' conductivity masses, averaged over each edge's carriers at 300 K", "program": "The DFT code and BoltzTraP2 26.3.1"}, "notes": ["The layers lie in the ab plane.", "A carrier's mass is the harmonic mean over directions.", "The distance to the next band is the least at one k-point, among the states within 0.1 eV of the edge.", "The moments are held in their order, which a real crystal may have lost at 300 K. Another order, even of nearly the same energy, can halve or double a heavy mass.", "Values are capped at 50 mₑ. A heavier mass is only rough, and the interpolation's noise can make it far too light.", "These masses can depend strongly on the U, and with the same U two codes differed by a quarter in one of our tests. Real carriers in such a crystal may hop as small polarons, which are left out.", "Coordinates of k are in the reciprocal axes of the conventional cell.", "The remaining notes are on the crystal's structure and ground state.", "In our tests on oxides, the gap in r²SCAN with a U missed measured ones by 0.5 eV on average, and was about as often too wide as too narrow.", "r²SCAN+U+rVV10 can choose the wrong magnetic order, or give one to a crystal that really has none."], "caution": "Some of these results are doubtful; see the notes after them.", "structure": {"cell": {"a": 4.491, "b": 6.125, "c": 18.371, "beta": 94.3}, "sites": [["N", "4e", 0.0557, 0.2344, 0.4524], ["H", "4e", 0.0946, 0.6067, 0.0623], ["H", "4e", 0.1435, 0.2194, 0.9048], ["H", "4e", 0.2198, 0.659, 0.4681], ["H", "4e", 0.221, 0.1751, 0.4897], ["H", "4e", 0.2735, 0.5237, 0.5545], ["H", "4e", 0.3688, 0.614, 0.6897], ["Fe", "4e", 0.0039, 0.6411, 0.2542], ["C", "4e", 0.108, 0.5886, 0.5135], ["P", "4e", 0.4919, 0.1, 0.6539], ["O", "4e", 0.1542, 0.6136, 0.6933], ["O", "4e", 0.2361, 0.1055, 0.7083], ["O", "4e", 0.3211, 0.105, 0.3257], ["O", "4e", 0.3254, 0.6888, 0.3333], ["O", "4e", 0.3588, 0.0832, 0.576]], "relaxed_in": "r²SCAN+U+rVV10 (U = 2.5 eV on Fe)", "starting_structure": "a measured one from the Crystallography Open Database"}, "values": {"electron_mass_mₑ": "over 50", "electron_masses_by_direction_mₑ": {"along b": "over 50", "along a": "over 50", "normal to the ab plane": "over 50"}, "electron_mass_within_layers_mₑ": "over 50", "electron_density_of_states_mass_mₑ": 26, "effective_density_of_conduction_states_at_300_K_per_cm3": 3.4e+21, "conduction_bottom_at": "Γ", "distance_to_the_next_conduction_band_of_its_spin_eV": 0.0, "hole_mass_mₑ": 8.7, "hole_masses_by_direction_mₑ": {"along b": 4.5, "at 20° from the normal to the bc plane": 12, "at 20° from c": 27}, "hole_mass_within_layers_mₑ": 6.7, "hole_density_of_states_mass_mₑ": 7.5, "effective_density_of_valence_states_at_300_K_per_cm3": 5.2e+20, "valence_top_at": "zone-boundary point k = (0, 0.5, 0)", "distance_to_the_next_valence_band_of_its_spin_eV": 0.0}, "ground_state": {"method": "r²SCAN+U+rVV10", "program": "dft", "energy_above_hull_meV_per_atom": 60, "magnetic_order": "antiferromagnetic"}, "notes_on_the_results": {"notes": ["Electrons, whose edge lies at Γ: 58 mₑ along b, 120 along a and 6100 normal to the ab plane, with a harmonic mean of 120. Within the layers the mass runs from 58 mₑ along b to 120 along a, with a harmonic mean of 78. Their density-of-states mass, with all bands and valleys, is 26.4 mₑ. Two bands of one spin meet at the edge, to within 5 meV."], "on_the_method": {"known_error": "We have no test on magnets or on bands as narrow as its electrons' and holes', whose masses depend strongly on the functional and the U, and whose real carriers often hop as small polarons."}}, "run_times": {"this_property": ["r²SCAN+U+rVV10 single point with band energies, 4 runs (60 atoms, 72 k-points, spin-polarised): from 69 s (bands at 62 k-points) to 4.0 min (bands at 320 k-points) on 16 vCPUs (AMD EPYC), summing to 11 min.", "BoltzTraP2, band interpolation and Boltzmann transport (60 atoms, 22 bands, 323 irreducible k-points): 5 s on 4 vCPUs (AMD EPYC).", "Together these used 3.1 vCPU-hours."]}}